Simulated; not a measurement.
{"material": "amorphous SiO₂/largely crystalline HfO₂ with an oxide layer of 75% Gd and 25% B", "family": "dipole layers between amorphous silica and largely crystalline hafnia", "design": {"dopant": "B", "codopant": "Gd", "share": 75}, "added_cations_1e14_per_cm2": {"B": 1.81, "Gd": 5.44}, "method": "Learned potentials made this structure. NEP89 quenched the two films, and PET-MAD relaxed them, and then, with every mass set to 25 u, melted the middle of the stack at 5000 K, held it at 3200 K for 4.5 ps, cooled it to 1400 K in 9 ps and then to 100 K, and relaxed it. r²SCAN in VASP at 420 eV (PAW, Γ point, dipole correction) then relaxed it for up to 12 steps, towards 0.12 eV/Å. Atoms tagged 0 stayed where the potentials put them, and those tagged 2 moved as one body. A threshold shift is the vacuum step of a blank, which is the same stack with a layer of HfO₂, less this stack's. The learned potential is poor for open 4f shells, so it melted Y in place of Gd, and only the DFT relaxation tells the two apart. There Gd is trivalent, with its 4f electrons held in the core, so their levels are left out of the gap. Our DFT code has no PAW file of Eu, Gd or Yb with 4f in the core, so VASP calculated these cells. The undoped ones are our DFT code's.", "check_against_measurements": "This method missed its check: for six elements, differences between mean shifts were 0.32 V off, where 0.25 was allowed and predicting no change gives 0.44. That supports a large change's direction, and not its size. The other quantities are unchecked. No measured shift was compared for B. Measured with Gd alone, in other stacks: about −0.35 V from a cap of unknown dose, though +0.11 V without the gate's silicon overlayer (Caraveo-Frescas et al., Applied Physics Letters, 2012).", "limits": "There is no silicon channel, gate metal or fixed charge, and the layer was put at the interface by hand. The potentials have no explicit long-range electrostatics. PET-MAD's energies favour large dipoles more than r²SCAN's do, so it probably exaggerates differences between layers. The slab's free faces can set its gap. The melt's height is fixed by an assumed volume for each oxide, which the added thickness mostly repeats.", "note": "This is one small glass. Its step scatters from glass to glass by 0.6 to 1.2 V, depending on the layer, so only the mean of many is a prediction. A state's shares are of its weight inside VASP's PAW spheres, and another division would give other shares.", "zero_of_the_shifts": "The blank only adds HfO₂ to HfO₂, which should shift nothing, yet its vacuum step lies 0.26 ± 0.05 V from that of the stack with no layer, for an unknown cause. So the zero of these shifts is unsure by about that much, and those from the blank were mostly more negative than the measured ones.", "threshold_shift_of_all_cells_V": {"mean": -0.361, "standard_error": 0.087, "cells": 128, "mean_from_the_stack_with_no_layer": -0.096}, "r2SCAN": {"vacuum_step_hafnia_less_silica_eV": -0.405, "slab_gap_eV": 4.305, "highest_filled_state_shares": {"O": 0.95, "Si": 0.0, "Hf": 0.05, "Gd": 0.0, "B": 0.0}, "lowest_empty_state_shares": {"O": 0.31, "Si": 0.08, "Hf": 0.09, "Gd": 0.52, "B": 0.0}, "threshold_shift_V": -1.98, "largest_force_left_eV_per_angstrom": 0.083, "dopants": {"B": {"effective_coordination_number": 2.96, "oxygen_bond_angstrom": 1.372, "share_of_its_oxygens_on_Si": 0.33, "share_of_its_oxygens_on_Hf": 0.33}, "Gd": {"effective_coordination_number": 5.05, "oxygen_bond_angstrom": 2.272, "share_of_its_oxygens_on_Si": 0.38, "share_of_its_oxygens_on_Hf": 0.5}}, "Si_O_Si_bridges": 44, "oxygens_on_one_Si": 8, "O_O_bonds": 0}, "structure_from_the_learned_potentials": {"cell_angstrom": [10.5, 10.5, 29.0], "elements": "O Si Si Si O O O Si O O O Si Si O Si O Si Si Si O Si O O Si O O O Si Si O O O O O Si O O Si O O Si O O O O Si O O Si O O O O Si O Si O O O Si Si O O Si O O O O O O O O Hf O O Hf O O O O Hf O O Hf Hf O Hf O O O Hf O Hf O O O O O Hf O Hf O O O Hf O O Hf O O Hf Hf O O Hf O O O O Hf Hf O O O O Hf O Hf O O Hf O O O Hf O O O Hf O Hf O O Hf Gd O Gd O Gd B O O O O O Gd O O O O B Gd Gd O", "tags": "11100011111001000110111001011001110001011000001100101011000001110010000121212211121221122211111221212111221211112122221122111122221211222222112111111111111111111111", "positions_angstrom": [[3.409, 4.8, 12.129], [4.405, 3.866, 11.29], [6.322, 7.507, 9.081], [1.159, 3.825, 5.868], [6.919, 7.622, 5.884], [6.469, 1.469, 6.105], [10.193, 4.12, 9.805], [8.96, 3.587, 10.713], [9.899, 0.383, 13.071], [7.908, 0.525, 11.104], [3.887, 10.487, 11.069], [8.874, 3.632, 6.193], [10.361, 4.846, 8.369], [6.464, 6.704, 15.517], [3.841, 4.795, 5.672], [1.033, 4.197, 7.455], [7.846, 0.888, 6.782], [7.266, 1.248, 9.778], [4.709, 10.122, 9.749], [4.77, 3.497, 5.273], [6.925, 5.578, 11.556], [10.335, 0.686, 10.329], [0.296, 8.167, 12.137], [8.081, 8.376, 6.767], [1.217, 0.791, 8.105], [8.473, 4.959, 11.491], [1.856, 8.238, 7.285], [5.611, 6.033, 14.338], [0.739, 10.304, 9.34], [8.982, 2.022, 6.487], [10.392, 9.069, 8.737], [5.913, 4.402, 11.261], [5.485, 8.697, 9.799], [6.777, 6.064, 13.075], [2.26, 1.358, 7.002], [3.602, 4.779, 7.271], [3.718, 9.927, 8.495], [9.408, 0.881, 11.634], [2.317, 4.683, 5.079], [7.785, 2.81, 9.915], [3.597, 1.151, 12.169], [7.567, 8.204, 8.327], [1.594, 2.268, 5.853], [10.159, 4.002, 5.242], [4.715, 6.122, 5.35], [6.066, 3.047, 6.156], [2.788, 7.302, 11.482], [5.696, 0.924, 9.671], [0.318, 7.854, 7.761], [0.245, 6.421, 8.534], [1.758, 9.484, 10.314], [8.157, 9.908, 6.226], [2.314, 9.331, 13.039], [4.162, 3.597, 8.213], [9.516, 2.553, 11.85], [3.054, 6.27, 12.756], [7.372, 3.883, 5.632], [3.384, 2.216, 7.814], [7.768, 0.681, 8.368], [3.17, 9.232, 7.119], [5.41, 7.195, 6.36], [3.911, 3.883, 9.754], [6.846, 6.623, 10.33], [1.779, 8.566, 11.644], [5.585, 6.609, 7.875], [2.811, 0.039, 6.226], [4.586, 2.399, 11.904], [9.612, 7.793, 6.64], [8.996, 4.578, 7.516], [4.389, 8.449, 6.428], [5.712, 3.369, 7.728], [4.981, 4.639, 14.86], [4.167, 0.05, 23.492], [9.518, 8.818, 19.972], [5.64, 0.052, 22.107], [3.196, 0.018, 19.802], [2.875, 8.808, 23.864], [8.16, 7.05, 21.913], [1.063, 9.055, 16.507], [6.995, 8.753, 20.26], [0.409, 1.83, 18.75], [8.163, 3.551, 21.914], [1.862, 0.304, 18.265], [4.167, 3.551, 23.495], [6.751, 5.304, 22.398], [4.309, 10.1, 17.989], [0.477, 5.27, 18.476], [5.634, 7.052, 22.105], [0.068, 1.8, 23.915], [0.068, 8.802, 23.917], [2.787, 0.079, 16.421], [9.484, 7.586, 14.617], [8.329, 3.52, 19.759], [7.021, 1.811, 20.154], [1.753, 5.234, 20.229], [2.914, 0.052, 21.906], [5.315, 8.8, 23.92], [1.775, 8.861, 20.128], [9.419, 3.551, 23.495], [4.348, 6.811, 13.591], [1.501, 5.305, 22.393], [4.3, 5.294, 20.13], [9.513, 1.785, 20.172], [1.82, 3.573, 18.191], [1.504, 1.803, 22.392], [0.383, 7.054, 22.102], [4.325, 8.787, 20.139], [6.754, 1.801, 22.4], [3.469, 9.23, 15.097], [9.83, 0.139, 18.254], [5.711, 8.73, 18.648], [8.45, 7.107, 19.807], [5.639, 3.552, 22.108], [9.519, 5.346, 19.893], [1.504, 8.804, 22.39], [0.388, 0.053, 22.101], [0.066, 5.302, 23.918], [5.313, 5.302, 23.921], [1.421, 3.709, 15.324], [3.143, 3.58, 19.766], [9.417, 7.052, 23.494], [8.165, 0.045, 21.914], [4.567, 7.026, 18.27], [6.96, 10.376, 18.228], [7.013, 5.328, 20.281], [8.35, 0.061, 19.745], [2.912, 3.554, 21.911], [9.422, 0.049, 23.494], [8.126, 5.304, 23.868], [8.128, 1.804, 23.869], [0.511, 8.804, 18.412], [2.872, 5.307, 23.864], [4.078, 0.382, 13.534], [7.016, 3.738, 18.205], [6.753, 8.802, 22.398], [2.908, 7.061, 21.908], [0.387, 3.554, 22.102], [2.876, 1.804, 23.863], [4.164, 7.053, 23.493], [5.316, 1.801, 23.92], [3.129, 7.027, 19.787], [1.748, 1.86, 20.289], [8.126, 8.801, 23.871], [5.754, 5.354, 18.689], [0.42, 9.284, 14.428], [1.677, 6.153, 13.563], [3.472, 3.729, 16.108], [1.724, 6.955, 18.349], [10.093, 6.275, 13.045], [3.38, 9.767, 13.878], [9.971, 4.351, 14.225], [9.785, 3.44, 18.281], [1.382, 0.798, 15.132], [3.992, 1.703, 16.402], [4.224, 1.786, 19.746], [0.685, 2.279, 13.715], [2.117, 1.734, 12.27], [9.716, 7.17, 18.065], [10.409, 5.276, 16.391], [4.45, 3.891, 18.058], [0.28, 4.479, 15.343], [8.492, 6.645, 16.266], [5.685, 1.785, 18.162], [7.114, 7.036, 18.227]]}, "structure_after_r2SCAN": {"cell_angstrom": [10.5, 10.5, 29.0], "elements": "O Si Si Si O O O Si O O O Si Si O Si O Si Si Si O Si O O Si O O O Si Si O O O O O Si O O Si O O Si O O O O Si O O Si O O O O Si O Si O O O Si Si O O Si O O O O O O O O Hf O O Hf O O O O Hf O O Hf Hf O Hf O O O Hf O Hf O O O O O Hf O Hf O O O Hf O O Hf O O Hf Hf O O Hf O O O O Hf Hf O O O O Hf O Hf O O Hf O O O Hf O O O Hf O Hf O O Hf Gd O Gd O Gd B O O O O O Gd O O O O B Gd Gd O", "tags": "11100011111001000110111001011001110001011000001100101011000001110010000121212211121221122211111221212111221211112122221122111122221211222222112111111111111111111111", "positions_angstrom": [[3.338, 4.857, 12.075], [4.34, 3.891, 11.287], [6.309, 7.526, 9.078], [1.159, 3.825, 5.868], [6.919, 7.622, 5.884], [6.469, 1.469, 6.105], [10.159, 4.143, 9.809], [8.899, 3.619, 10.688], [9.815, 0.42, 13.048], [7.821, 0.573, 11.096], [3.899, 10.507, 11.08], [8.874, 3.632, 6.193], [10.361, 4.846, 8.369], [6.304, 6.798, 15.488], [3.841, 4.795, 5.672], [1.033, 4.197, 7.455], [7.846, 0.888, 6.782], [7.222, 1.284, 9.749], [4.698, 10.149, 9.748], [4.77, 3.497, 5.273], [6.849, 5.595, 11.55], [10.229, 0.718, 10.281], [0.233, 8.253, 12.119], [8.081, 8.376, 6.767], [1.217, 0.791, 8.105], [8.394, 4.977, 11.467], [1.856, 8.238, 7.285], [5.489, 6.105, 14.302], [0.69, 10.341, 9.342], [8.982, 2.022, 6.487], [10.392, 9.069, 8.737], [5.852, 4.415, 11.244], [5.496, 8.735, 9.787], [6.68, 6.1, 13.057], [2.26, 1.358, 7.002], [3.602, 4.779, 7.271], [3.718, 9.927, 8.495], [9.331, 0.909, 11.612], [2.317, 4.683, 5.079], [7.741, 2.848, 9.861], [3.545, 1.169, 12.168], [7.567, 8.204, 8.327], [1.594, 2.268, 5.853], [10.159, 4.002, 5.242], [4.715, 6.122, 5.35], [6.066, 3.047, 6.156], [2.703, 7.355, 11.432], [5.652, 0.97, 9.614], [0.318, 7.854, 7.761], [0.245, 6.421, 8.534], [1.722, 9.588, 10.342], [8.157, 9.908, 6.226], [2.283, 9.356, 13.044], [4.162, 3.597, 8.213], [9.439, 2.584, 11.823], [2.957, 6.318, 12.703], [7.372, 3.883, 5.632], [3.384, 2.216, 7.814], [7.768, 0.681, 8.368], [3.17, 9.232, 7.119], [5.41, 7.195, 6.36], [3.875, 3.882, 9.742], [6.806, 6.638, 10.326], [1.726, 8.636, 11.649], [5.585, 6.609, 7.875], [2.811, 0.039, 6.226], [4.516, 2.434, 11.921], [9.612, 7.793, 6.64], [8.996, 4.578, 7.516], [4.389, 8.449, 6.428], [5.712, 3.369, 7.728], [4.85, 4.708, 14.79], [3.982, 0.239, 23.485], [9.333, 8.994, 19.975], [5.454, 0.24, 22.1], [3.014, 0.204, 19.817], [2.69, 8.996, 23.858], [7.974, 7.238, 21.906], [0.926, 9.214, 16.568], [6.815, 8.924, 20.267], [0.232, 2.01, 18.775], [7.978, 3.739, 21.907], [1.695, 0.516, 18.275], [3.982, 3.739, 23.488], [6.566, 5.492, 22.392], [4.131, 10.268, 18.0], [0.313, 5.446, 18.523], [5.449, 7.24, 22.098], [-0.117, 1.989, 23.908], [-0.117, 8.99, 23.911], [2.637, 0.21, 16.477], [9.36, 7.659, 14.607], [8.158, 3.71, 19.772], [6.846, 2.004, 20.148], [1.574, 5.41, 20.235], [2.729, 0.24, 21.9], [5.13, 8.988, 23.914], [1.596, 9.064, 20.132], [9.234, 3.739, 23.489], [4.242, 6.888, 13.533], [1.316, 5.494, 22.386], [4.116, 5.481, 20.141], [9.325, 1.966, 20.17], [1.655, 3.76, 18.213], [1.319, 1.991, 22.385], [0.198, 7.243, 22.096], [4.145, 8.98, 20.146], [6.569, 1.989, 22.394], [3.321, 9.339, 15.164], [9.667, 0.315, 18.283], [5.537, 8.907, 18.672], [8.263, 7.288, 19.817], [5.454, 3.74, 22.101], [9.333, 5.538, 19.903], [1.318, 8.992, 22.384], [0.203, 0.241, 22.095], [-0.119, 5.491, 23.911], [5.128, 5.491, 23.914], [1.243, 3.787, 15.328], [2.971, 3.762, 19.783], [9.232, 7.24, 23.488], [7.98, 0.233, 21.908], [4.393, 7.21, 18.302], [6.797, 10.529, 18.253], [6.833, 5.522, 20.292], [8.182, 0.242, 19.758], [2.727, 3.742, 21.904], [9.237, 0.237, 23.487], [7.94, 5.492, 23.862], [7.943, 1.992, 23.863], [0.328, 8.967, 18.456], [2.687, 5.496, 23.857], [4.023, 0.421, 13.544], [6.872, 3.969, 18.211], [6.568, 8.99, 22.391], [2.722, 7.249, 21.902], [0.202, 3.742, 22.096], [2.69, 1.993, 23.857], [3.979, 7.242, 23.486], [5.131, 1.989, 23.914], [2.964, 7.214, 19.806], [1.565, 2.052, 20.296], [7.94, 8.989, 23.864], [5.578, 5.545, 18.721], [0.359, 9.334, 14.446], [1.569, 6.174, 13.494], [3.295, 3.907, 16.137], [1.548, 7.141, 18.395], [9.937, 6.359, 13.004], [3.305, 9.826, 13.921], [9.785, 4.493, 14.275], [9.624, 3.63, 18.322], [1.282, 0.887, 15.106], [3.791, 1.862, 16.402], [4.029, 1.965, 19.736], [0.59, 2.362, 13.689], [2.053, 1.736, 12.238], [9.548, 7.335, 18.083], [10.322, 5.403, 16.432], [4.293, 4.076, 18.089], [0.124, 4.586, 15.376], [8.349, 6.706, 16.276], [5.524, 1.96, 18.15], [6.931, 7.212, 18.233]]}, "run_times": ["melt and quench of 2 cells with the learned potential PET-MAD, 64 runs (164 atoms): 2,567 to 9,556 s each on 4 vCPUs (AMD EPYC, Intel Xeon).", "r²SCAN relaxation in VASP, 128 runs (164 atoms): 756 to 5,720 s each on 16 vCPUs (AMD EPYC, Intel Xeon).", "HSE06 single point in VASP, 4 runs (164 atoms): 1,456 to 2,248 s each on 16 vCPUs (AMD EPYC, Intel Xeon)."]}